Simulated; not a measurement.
{"title": "HF breaking the Ge–Ge chain bond of (*Ge)(*GeH)GeF₂, on Ge(110), with one H on each top Ge atom (after 1 HF)", "sort": "cleavage of a chain bond", "process": "chemical etching, by neutral molecules or atoms in a vacuum, with no ions, light or solvent", "equation": "(*Ge)(*GeH)GeF₂ + HF(g) → (*Ge)GeF₃ + *GeH₂", "notation": "A star marks an atom that is bound to the rest of the solid, a dot a dangling bond, and (g) one molecule or atom in the gas.", "surface": "Ge(110), with one H on each top Ge atom. On the reacting Ge atom, F took the place of H. The surface had already been through (*Ge)(*GeH)₂GeF + HF(g) → (*Ge)(*GeH)GeF₂ + *GeH₂. Each earlier step gave the lowest such product that a search found, whatever its barrier.", "molecules": ["HF, hydrogen fluoride"], "series": [{"series": "A molecule breaks one of a surface atom's bonds (the proton's relay: none; the surface: Ge(110), with one H on each top Ge atom; the site: 1; the bond: to *GeH (a chain bond); the atom's end groups: F₂; the atom's bonds to the solid: 2; the earlier steps: 1 × HF)", "what_changes": "the etchant", "here": "HF"}, {"series": "A molecule breaks one of a surface atom's bonds (the etchant: HF; the surface: Ge(110), with one H on each top Ge atom; the site: 1; the bond: to *GeH (a chain bond); the atom's end groups: F₂; the atom's bonds to the solid: 2; the earlier steps: 1 × HF)", "what_changes": "the proton's relay", "here": "none"}, {"series": "A molecule breaks one of a surface atom's bonds (the etchant: HF; the proton's relay: none; the surface: Ge(110), with one H on each top Ge atom; the site: 1; the atom's end groups: F₂; the atom's bonds to the solid: 2; the earlier steps: 1 × HF; the kind of bond: one to the solid)", "what_changes": "the bond", "here": "to *GeH (a chain bond)"}, {"series": "A molecule breaks one of a surface atom's bonds (the etchant: HF; the proton's relay: none; the atom's end groups: F₂; the atom's bonds to the solid: 2; the earlier steps: 1 × HF; the kind of bond: one to the solid)", "what_changes": "the surface and its site, and where an atom has unlike bonds the one that breaks", "here": "Ge(110), with one H on each top Ge atom; site 1; (*Ge)(*GeH)GeF₂; bond to *GeH (a chain bond)"}, {"series": "A molecule breaks one of a surface atom's bonds (the etchant: HF; the proton's relay: none; the surface: Ge(110), with one H on each top Ge atom; the site: 1; the atom's end groups at first: F; the kind of bond: one to the solid; the earlier steps' gas: HF)", "what_changes": "the number of earlier steps on that atom, and where an atom has unlike bonds the one that breaks", "here": "1, (*Ge)(*GeH)GeF₂, bond to *GeH (a chain bond)"}, {"series": "A molecule breaks one of a surface atom's bonds (the etchant: HX; the proton's relay: none; the surface: Ge(110), with one H on each top Ge atom; the site: 1; the bond: to *GeH (a chain bond); the atom's end groups: X₂; the atom's bonds to the solid: 2; the earlier steps: 1 × HX)", "what_changes": "the halogen X", "here": "F"}], "method": {"slab": "The slab was cut from the bulk crystal, with 5 atomic layers and an H-capped back. The lowest layer and its H are held. For this record DFT relaxed all but the 24 held atoms of the slab's 86 (Ge₆₀H₂₄F₂), in a periodic cell of 12.00 by 11.31 Å at 90° (1.36 nm²) that is 27.5 Å high. The cell's sides and the held atoms' places were set beforehand, with our DFT code, another plane-wave PAW code.", "dft": "Plane-wave PAW DFT in VASP 6.6.1, with a cutoff of 500 eV, a 2×2 mesh of k-points shifted from Γ by 0.5 and 0.5 of a step, Gaussian smearing of 0.01 eV and a dipole correction. Each gas is one molecule in a box, at the same cutoff. The PAW datasets are VASP's F_GW_new, Ge_GW, Ge_d and H_GW, whose projectors are applied in real space on slabs. Of an element's two, the one with the d shell as valence is for its atoms in the bonds that the search named, those that leave, those bound to N, O or F before the step, and a gas's. Structures were converged on r²SCAN+rVV10's own forces, to 0.045 eV/Å unless a doubt says otherwise, by our optimiser, in which a learned potential only chooses the next point. Each energy is then a single point from a fresh start, with its total moment held at a whole number. Where a closed shell on a slab had orbitals that polarise easily, or a narrow gap, a start with opposed moments was tried too, and a triplet if that won, if the gap was narrow or, in r²SCAN+rVV10, if one atom had filled and empty levels close together. A molecule with a small gap was tried at other total moments. Other methods began from r²SCAN+rVV10's moments, and on a slab kept an open shell's total. The lowest state is given, and that search can miss a lower one. The values in HSE06-D3(BJ), rev-vdW-DF2 and RPBE are such single points on r²SCAN+rVV10's structures, and not those methods' own minima or saddles. RPBE has no dispersion term, so can put a state that dispersion binds, as it does a large adsorbed molecule, far too high. Short launches in RPBE start each run, seed its spins, and print the charges of r²SCAN+rVV10's orbitals, which they then hold still. Their energies and forces, of which VASP can warn, aren't used. HSE06's exact exchange is on VASP's coarser grid (PRECFOCK = Fast), which by an estimate puts about 1% of such cases off by 0.02 to 0.05 eV, or over 10% of a small value.", "search": "Paths were searched with the potential PET-MAD (PET-MAD-S 1.6, learned from r²SCAN without spin), with D3(BJ) added. From 1 choice of reacting atoms it relaxed 95 poses with the bonds half made, tried to climb from 1 of them to saddles, and drove the bonds from 10 other starts, and found 8 paths, repeats included. 2 of the lowest paths were then tried in DFT. The record gives one that runs downhill from the gas if there is one, and otherwise the lowest, preferring those without side reactions. Each saddle has a negative curvature in DFT, and was followed down on both sides. A lower path, or another reaction altogether, may exist. Any barrier between the gas and the path's start wasn't searched for in DFT. Beside those counts, a second search from 22 new starts, with another learned potential, offered DFT one further path. The path that is given came from it. The lowest product was also sought by a second search, from new starts.", "clusters": "A value “on a cluster” is the slab's in HSE06-D3(BJ), plus the named method's less HSE06-D3(BJ)'s on H15F3Ge6, which is cut from each structure around the reacting atoms, with H on its 10 cut bonds. A gas is its own cluster. Those runs are PySCF's, all-electron and scalar-relativistic (X2C), with density fitting and no counterpoise correction. The functionals are in x2c-TZVPPall with added diffuse functions, and the VV10 and rVV10 terms are evaluated on densities that were converged without them. Whatever the cluster leaves out, such as most of a molecule's binding by dispersion, stays the hybrid's. As a test of the cut, the change from r²SCAN+rVV10 to HSE06-D3(BJ) in the barrier differs by 0.03 eV between cluster and slab, or 2% of that value. In six steps of deposition, ωB97M-V's values on a cluster lay a mean 0.07 eV (6%) from its values on the whole slab in our DFT code, mostly binding more, and 0.19 eV (25%) for one adsorption.", "zero_point_terms": "They are harmonic, from the vibrations of 11 atoms at and around the reacting bonds, with all the others held. DFT's are from central differences of 0.03 Å, which soften the turning of an X–H, so that a free H₂'s or HF's reads up to about 200i cm⁻¹. "}, "known_errors": ["Where 17 saddles from the same search were set against experiments, mostly for small molecules on silicon and metals, r²SCAN+rVV10's energy from the gas was off by 0.38 eV on average (70% of their mean size), and too low in 16. Against seven measured activation energies of eliminations from silanes, halodisilanes and germanes in the gas, r²SCAN+rVV10 with zero-point terms was off by 0.18 eV on average (8%), and missed our mark on the changes between like reactions (0.28 eV off, or about 100% of their mean size). On those molecules ωB97M-V (7%) and CCSD(T) (5%) met our marks. The highest step of one atom's removal didn't predict the measured activation energies of eight whole etches of Si and SiO₂, and missed our mark. Three of those, all by halogens or their atoms, had a stage for which no path to a stable product was found, and the other five were off by 0.8 eV on average (about 80%). These checks, and any counts of repeated searches, are from calculations in our DFT code, another code. The quickest 26 of 28 steps that were searched afresh in both codes had the same sort of outcome, though in one a search found only a part of the path. Their r²SCAN+rVV10 barriers and other energies differed by a mean 0.018 eV (under 2%), and by at most 0.05 eV but for two reaction energies (0.13 and 0.28 eV), whose searches probably found different products. The other 2 weren't compared.", "In a random 44 steps with a whole barrier, a harder search from another seed moved that by a mean 0.04 eV (3%), and lowered no highest saddle by over 0.05 eV, but in two it found only a barrier 0.3 or 0.5 eV (5 or 48%) higher. Of eight with a partial or stray path, it lowered one by 1.05 eV (75% of those barriers' mean). Of 11 with no barrier, it gave a saddle in one. ", "Energies are electronic ones, extrapolated to no smearing, with no zero-point, thermal or entropy terms and no spin–orbit coupling. They hold for this slab and coverage, and the slab's size wasn't varied for this case.", "A surface that earlier steps prepared may not be in its lowest form. ", "An earlier step can leave the site far uphill, by up to 4 eV on diamond and SiC and about 1 eV on H-ended (110) faces of Si and Ge. The next step can relieve that strain, which may then be half or more of its reaction energy."], "reacting_bonds": {"mechanism_searched": "The reacting Ge atom gains F, and the Ge atom from which it parts gains H.", "site_and_mechanism": "directly", "bonds_to_form": ["Ge49–F87", "Ge57–H88"], "bonds_to_break": ["F87–H88", "Ge49–Ge57"]}, "outcome": "One saddle was found on the path.", "values": [{"quantity": "barrier", "definition": "The energy of the saddle less that of the adsorbed complex. The path itself starts 0.27 eV above the latter, and no barrier between those two was calculated.", "eV": {"r²SCAN+rVV10": 1.52, "HSE06-D3(BJ)": 1.75, "rev-vdW-DF2": 1.48, "RPBE": 1.69, "ωB97M-V on a cluster": 1.85}, "agreement": "The slab's 3 methods with dispersion span 0.27 eV, or 18% of r²SCAN+rVV10's value.", "zero_point_term_to_add_eV": {"r²SCAN+rVV10": -0.14}}, {"quantity": "saddle's energy from the gas", "definition": "The energy of the saddle less that of the reactants apart. It's negative where the saddle lies below the gas's level.", "eV": {"r²SCAN+rVV10": 1.14, "HSE06-D3(BJ)": 1.43, "rev-vdW-DF2": 1.14, "RPBE": 1.53, "ωB97M-V on a cluster": 1.57}, "agreement": "The slab's 3 methods with dispersion agree on the sign, and span 0.29 eV, or 25% of r²SCAN+rVV10's value. RPBE, without dispersion, has the same sign as r²SCAN+rVV10.", "zero_point_term_to_add_eV": {"r²SCAN+rVV10": -0.07}}, {"quantity": "reverse barrier", "definition": "The energy of the saddle less that of the path's end.", "eV": {"r²SCAN+rVV10": 1.13, "HSE06-D3(BJ)": 1.23, "rev-vdW-DF2": 0.99, "RPBE": 0.92, "ωB97M-V on a cluster": 1.52}, "agreement": "The slab's 3 methods with dispersion span 0.24 eV, or 21% of r²SCAN+rVV10's value.", "zero_point_term_to_add_eV": {"r²SCAN+rVV10": -0.1}}, {"quantity": "adsorption energy", "definition": "The energy of the adsorbed complex less that of the reactants apart. It's negative where the gas binds, before it reacts. Only places near the reacting sites were searched.", "eV": {"r²SCAN+rVV10": -0.38, "HSE06-D3(BJ)": -0.33, "rev-vdW-DF2": -0.34, "RPBE": -0.16, "ωB97M-V on a cluster": -0.28}, "agreement": "The slab's 3 methods with dispersion agree on the sign, and span 0.05 eV, or 13% of r²SCAN+rVV10's value. RPBE, without dispersion, has the same sign as r²SCAN+rVV10.", "zero_point_term_to_add_eV": {"r²SCAN+rVV10": 0.07}}, {"quantity": "reaction energy", "definition": "The energy of the path's end less that of the reactants apart. It's negative where the step releases energy. The product is the minimum in which this path ends, and may not be the lowest.", "eV": {"r²SCAN+rVV10": 0.01, "HSE06-D3(BJ)": 0.2, "rev-vdW-DF2": 0.15, "RPBE": 0.61, "ωB97M-V on a cluster": 0.05}, "agreement": "The slab's 3 methods with dispersion agree on the sign, and span 0.19 eV.", "zero_point_term_to_add_eV": {"r²SCAN+rVV10": 0.03}}], "rate_constants": {"about": "log₁₀ of rates in s⁻¹ over one saddle at one site, by harmonic transition-state theory. Each takes its method's energies, and r²SCAN+rVV10's quantum vibrations of the atoms that the zero-point terms cover, with those under 50 cm⁻¹ raised to that. The spread is that of the methods with dispersion. It isn't the whole error, since tunnelling, other paths, anharmonic motion and the other atoms' entropy are left out. None is given where a barrier is too low for the theory, or from a molecule that the method binds by under 3kT. They haven't been checked against measurements, and aren't rates of growth or etching.", "tables": [{"of": "From the gas over the saddle. It's for a free site and an ideal gas at 1 Torr, and holds while adsorbed molecules mostly desorb again. None is given where they would mostly fill the site.", "rates": [{"celsius": 25, "log10_per_second": {"r²SCAN+rVV10": -15.3, "HSE06-D3(BJ)": -20.1, "rev-vdW-DF2": -15.2, "RPBE": -21.9, "ωB97M-V on a cluster": -22.5}, "spread_in_decades": 7.3}, {"celsius": 250, "log10_per_second": {"r²SCAN+rVV10": -7.7, "HSE06-D3(BJ)": -10.4, "rev-vdW-DF2": -7.6, "RPBE": -11.4, "ωB97M-V on a cluster": -11.7}, "spread_in_decades": 4.1}, {"celsius": 600, "log10_per_second": {"r²SCAN+rVV10": -3.5, "HSE06-D3(BJ)": -5.1, "rev-vdW-DF2": -3.4, "RPBE": -5.7, "ωB97M-V on a cluster": -5.9}, "spread_in_decades": 2.5}]}, {"of": "From the adsorbed complex over the saddle. The molecule can desorb instead, so this doesn't rank gases by how readily they react.", "rates": [{"celsius": 25, "log10_per_second": {"r²SCAN+rVV10": -11.4, "HSE06-D3(BJ)": -15.3, "rev-vdW-DF2": -10.6, "RPBE": -14.3, "ωB97M-V on a cluster": -16.9}, "spread_in_decades": 6.3}, {"celsius": 250, "log10_per_second": {"r²SCAN+rVV10": -1.4, "HSE06-D3(BJ)": -3.6, "rev-vdW-DF2": -1.0, "RPBE": null, "ωB97M-V on a cluster": -4.5}, "spread_in_decades": 3.5}, {"celsius": 600, "log10_per_second": {"r²SCAN+rVV10": 3.9, "HSE06-D3(BJ)": 2.6, "rev-vdW-DF2": 4.2, "RPBE": null, "ωB97M-V on a cluster": null}}]}, {"of": "Backwards from the path's end over the saddle.", "rates": [{"celsius": 25, "log10_per_second": {"r²SCAN+rVV10": -5.2, "HSE06-D3(BJ)": -6.8, "rev-vdW-DF2": -2.8, "RPBE": -1.7, "ωB97M-V on a cluster": -11.7}, "spread_in_decades": 8.9}, {"celsius": 250, "log10_per_second": {"r²SCAN+rVV10": 2.5, "HSE06-D3(BJ)": 1.5, "rev-vdW-DF2": 3.8, "RPBE": 4.5, "ωB97M-V on a cluster": -1.2}, "spread_in_decades": 5.0}, {"celsius": 600, "log10_per_second": {"r²SCAN+rVV10": 6.6, "HSE06-D3(BJ)": 6.0, "rev-vdW-DF2": 7.4, "RPBE": 7.8, "ωB97M-V on a cluster": 4.4}, "spread_in_decades": 3.0}]}]}, "notes": ["A separate search over sites and conformers found no product of this equation alone that lies more than 0.05 eV below this path's."], "states": {"about": "All of these are r²SCAN+rVV10's, unless a key names another method. An atom's number is its place in the cell, and a bonded neighbour is any atom within about 1.3 times the sum of the covalent radii, which at a saddle can be a mere contact. Energies count from the surface before the step, with any arriving gas far away. An imaginary wavenumber is from DFT's curvature along a direction that the optimiser's model gave, so its size is roughly a lower limit. Stiff vibrations are the harmonic ones above 1300 cm⁻¹, of the atoms around the reacting bonds alone. A slab's gap and edges are those of the whole thin slab at its k-points, surface states and underside included, so they aren't the material's own. Those points omit Γ, so they can overstate even the slab's gap, and serve only to compare states. Where a molecule has no bound empty level, its LUMO is a state of its box. The dipole is the whole cell's, and is positive where its positive end is on top. Bader's charges are left out where their basins were doubtful, and on a slab with covalent bonds between like atoms, where their signs can mislead. Hirshfeld's are on another scale, and are usually several times smaller. ", "in_order": [{"state": "the surface before the step", "is": "a minimum", "lengths_Å": {"Ge49–Ge57": 2.46}, "stiff_vibrations_per_cm": [2062, 2101], "bonded_neighbours_Å": {"Ge49": "F85 1.76, F84 1.77, Ge45 2.44, Ge57 2.46", "Ge57": "H80 1.54, Ge51 2.45, Ge40 2.45, Ge49 2.46"}, "hirshfeld_charges_e": {"Ge49": 0.33, "Ge57": 0.07}, "gap_eV": {"r²SCAN+rVV10": 2.05, "HSE06-D3(BJ)": 2.41}, "band_edges_from_the_vacuum_eV": {"r²SCAN+rVV10": {"highest_filled": -5.24, "lowest_empty": -3.19}, "HSE06-D3(BJ)": {"highest_filled": -5.42, "lowest_empty": -3.01}}, "dipole_e_Å": -0.22}, {"state": "the arriving gas", "is": "a molecule of HF", "lengths_Å": {"F87–H88": 0.92}, "stiff_vibrations_per_cm": [4055], "bonded_neighbours_Å": {"F87": "H88 0.92", "H88": "F87 0.92"}, "hirshfeld_charges_e": {"F87": -0.22, "H88": 0.22}, "homo_lumo_gap_eV": {"r²SCAN+rVV10": 9.72, "HSE06-D3(BJ)": 10.73}}, {"state": "the adsorbed complex", "is": "a minimum off the path, the lowest that was found with the gas whole, which may lie at another site", "energy_eV": -0.38, "lengths_Å": {"F87–H88": 0.94, "H88–F85": 1.65, "H88–Ge49": 2.81}, "stiff_vibrations_per_cm": [2085, 2106, 3635], "bonded_neighbours_Å": {"Ge49": "F84 1.78, F85 1.80, Ge57 2.45, Ge45 2.47", "F85": "Ge49 1.80", "F87": "H88 0.94", "H88": "F87 0.94"}, "hirshfeld_charges_e": {"Ge49": 0.32, "F85": -0.19, "F87": -0.23, "H88": 0.13}, "gap_eV": {"r²SCAN+rVV10": 2.03, "HSE06-D3(BJ)": 2.39}, "dipole_e_Å": -0.47}, {"state": "the path's start", "is": "a minimum", "energy_eV": -0.11, "lengths_Å": {"Ge49–F87": 3.93, "Ge57–H88": 2.82, "F87–H88": 0.93, "Ge49–Ge57": 2.46}}, {"state": "the saddle", "is": "a saddle", "energy_eV": 1.14, "lengths_Å": {"Ge49–F87": 2.0, "Ge57–H88": 1.83, "F87–H88": 1.16, "Ge49–Ge57": 2.98}, "angles_deg": {"H88–F87–Ge49": 79, "Ge57–Ge49–F87": 70, "F87–H88–Ge57": 164, "Ge49–Ge57–H88": 45}, "imaginary_wavenumber_per_cm": 759, "stiff_vibrations_per_cm": [1980, 2092], "bonded_neighbours_Å": {"Ge49": "F84 1.75, F85 1.76, F87 2.00, H86 1.88, Ge45 2.54, Ge57 2.98", "Ge57": "H80 1.56, H88 1.83, Ge51 2.42, Ge40 2.44, Ge49 2.98", "F87": "H88 1.16, Ge49 2.00", "H88": "F87 1.16, Ge57 1.83"}, "hirshfeld_charges_e": {"Ge49": 0.41, "Ge57": 0.02, "F87": -0.15, "H88": 0.05}, "gap_eV": {"r²SCAN+rVV10": 1.4, "HSE06-D3(BJ)": 1.77}, "dipole_e_Å": -0.35, "other_bonds_since_the_reactants": "Ge49–H86 formed"}, {"state": "the path's end", "is": "a minimum", "energy_eV": 0.01, "lengths_Å": {"Ge49–F87": 1.75, "Ge57–H88": 1.53, "F87–H88": 2.48, "Ge49–Ge57": 3.61}, "stiff_vibrations_per_cm": [2094, 2097, 2126], "bonded_neighbours_Å": {"Ge49": "F85 1.74, F87 1.75, F84 1.75, Ge45 2.54", "Ge57": "H88 1.53, H80 1.53, Ge40 2.39, Ge51 2.41", "F87": "Ge49 1.75", "H88": "Ge57 1.53"}, "hirshfeld_charges_e": {"Ge49": 0.47, "Ge57": 0.1, "F87": -0.21, "H88": -0.09}, "gap_eV": {"r²SCAN+rVV10": 1.71, "HSE06-D3(BJ)": 2.1}, "dipole_e_Å": -0.4}]}, "structures": {"about": "Positions in Å of the reacting groups and the atoms that hold them, with the vacuum along +z. The minima and saddles are r²SCAN+rVV10's. The slab is periodic in its plane, so two bonded atoms may be printed a cell apart.", "the path's start": "Ge40 7.97 4.24 13.23; Ge45 6.01 -0.08 13.23; Ge49 6.46 1.02 15.38; Ge51 10.10 1.45 15.24; Ge57 8.11 2.85 15.25; H80 8.10 3.77 16.50; F84 7.61 -0.10 16.12; F85 5.22 0.70 16.58; H86 5.23 2.78 15.54; F87 5.95 3.89 18.02; H88 6.74 3.79 17.54", "the saddle": "Ge40 7.98 4.21 13.25; Ge45 6.07 -0.09 13.24; Ge49 6.11 0.85 15.60; Ge51 9.99 1.44 15.22; Ge57 8.15 3.01 15.37; H80 8.79 4.11 16.26; F84 7.33 -0.08 16.44; F85 4.67 0.07 16.24; H86 5.11 2.33 15.01; F87 6.03 2.04 17.20; H88 6.82 2.60 16.56", "the path's end": "Ge40 8.08 4.36 13.14; Ge45 5.96 -0.18 13.31; Ge49 5.84 0.21 15.82; Ge51 9.97 1.47 15.19; Ge57 8.07 2.95 15.07; H80 7.79 3.71 16.37; F84 6.14 -1.39 16.46; F85 4.32 0.42 16.66; H86 5.10 2.63 15.80; F87 6.93 1.04 16.89; H88 6.82 2.15 14.68"}, "run_times": ["search for the lowest product with the learned potential PET-MAD and D3(BJ), 2 runs (86 to 88 atoms): 179 to 389 s each on 16 vCPUs (AMD EPYC, Intel Xeon).", "relaxations with the learned potential PET-MAD and D3(BJ) (86 atoms): 174 s on 8 vCPUs (AMD EPYC).", "search for the step's paths with the learned potential PET-MAD and D3(BJ) (88 atoms): 2,360 s on 16 vCPUs (AMD EPYC).", "starts for a second search with the learned potential PET-MAD and D3(BJ) (88 atoms): 246 s on 8 vCPUs (AMD EPYC).", "searches for saddles and their ends with a learned potential, and not DFT (88 atoms): 42 s on one shared H100.", "single points on a second search's paths with the learned potential PET-MAD and D3(BJ) (88 atoms): 48 s on 4 vCPUs (AMD EPYC).", "first guesses at the step's saddles with the learned potential PET-MAD and D3(BJ) (88 atoms): 239 s on 16 vCPUs (AMD EPYC).", "relaxations with a learned potential, and not DFT (88 atoms): 43 s on one shared H100.", "checks of the proposed structures with the learned potential PET-MAD and D3(BJ) (88 atoms): 20 s on 8 vCPUs (AMD EPYC).", "single points of a molecule or a capped cluster in HSE06-D3(BJ), ωB97M-V, r²SCAN+rVV10, in a triple-zeta basis, in PySCF, 4 runs (22 to 24 atoms): 211 to 257 s each on 16 vCPUs (AMD EPYC, Intel Xeon).", "single points of a molecule or a capped cluster in HSE06-D3(BJ), ωB97M-V, r²SCAN+rVV10, in a triple-zeta basis, in PySCF (2 atoms): 10 s on 8 vCPUs (AMD EPYC)."]}